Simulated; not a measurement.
{"series": "β-Hydride elimination from NMe2 in Ga(NMe2)Z2, in the gas", "what_changes": "the ligand Z, which stays", "about": "These values are gathered from the members' own records, and the series may have further members that aren't given here. A pair of members is compared in the methods that have both. The methods disagree on it if two put it in opposite orders, each by more than any stated margin, and it's otherwise too close to tell if one is within that margin. Signs are counted likewise. A percentage is null where the mean size is within the margin. Agreement between methods doesn't show that they're right.", "quantities": [{"quantity": "the reaction's enthalpy at 298 K, in kJ/mol", "methods_and_checks": ["Single points, in Gaussian bases, on PBE0-D3(BJ) structures, with shared vibrational and spin–orbit terms. CCSD(T) is in a triple-zeta basis, with MP2's correction to quadruple zeta. A member may never have been made. The check that follows covers only the members that are marked as within it. On 16 measured enthalpies of reductive elimination (of H2, CH4, SiH4 or a halogen, mostly from groups 13 and 14), ωB97M-V is off by a mean of 11 kJ/mol (3.7%), and passes the marks that were set beforehand."], "members": [{"member": "GaH2(NMe2) (Z = H)", "ωB97M-V": 144.2, "PBE0-D3(BJ)": 156.4, "r²SCAN-D4": 153.7, "ωB97M(2)": 150.4, "CCSD(T)": 149.0}, {"member": "GaMe2(NMe2) (Z = Me)", "ωB97M-V": 142.1, "PBE0-D3(BJ)": 152.7, "r²SCAN-D4": 148.7, "ωB97M(2)": 147.1, "CCSD(T)": 146.2}, {"member": "GaCl2(NMe2) (Z = Cl)", "ωB97M-V": 128.2, "PBE0-D3(BJ)": 139.6, "r²SCAN-D4": 133.6, "ωB97M(2)": 134.4, "CCSD(T)": 133.0}, {"member": "Ga(NMe2)3 (Z = NMe2, dimethylamido)", "ωB97M-V": 110.4, "PBE0-D3(BJ)": 119.2, "r²SCAN-D4": 112.1, "ωB97M(2)": 111.8, "CCSD(T)": 110.8}], "agreement": {"margin": 4.0, "all methods": {"on_each_member's_sign": {"agree": 4, "disagree": 0}, "on_each_pair's_order": {"agree": 5, "disagree": 0, "too_close_to_tell": 1}}, "PBE0-D3(BJ) against ωB97M-V": {"on_each_member's_sign": {"agree": 4, "disagree": 0}, "on_each_pair's_order": {"agree": 5, "disagree": 0, "too_close_to_tell": 1}, "mean_difference": 10.8, "mean_absolute_difference_as_percent_of_the_mean_size": 8.2, "mean_absolute_difference_in_changes_between_members_as_percent_of_their_mean_size": 9.5}, "r²SCAN-D4 against ωB97M-V": {"on_each_member's_sign": {"agree": 4, "disagree": 0}, "on_each_pair's_order": {"agree": 5, "disagree": 0, "too_close_to_tell": 1}, "mean_difference": 5.8, "mean_absolute_difference_as_percent_of_the_mean_size": 4.4, "mean_absolute_difference_in_changes_between_members_as_percent_of_their_mean_size": 21.3}, "ωB97M(2) against ωB97M-V": {"on_each_member's_sign": {"agree": 4, "disagree": 0}, "on_each_pair's_order": {"agree": 5, "disagree": 0, "too_close_to_tell": 1}, "mean_difference": 4.7, "mean_absolute_difference_as_percent_of_the_mean_size": 3.6, "mean_absolute_difference_in_changes_between_members_as_percent_of_their_mean_size": 13.5}, "CCSD(T) against ωB97M-V": {"on_each_member's_sign": {"agree": 4, "disagree": 0}, "on_each_pair's_order": {"agree": 5, "disagree": 0, "too_close_to_tell": 1}, "mean_difference": 3.53, "mean_absolute_difference_as_percent_of_the_mean_size": 2.7, "mean_absolute_difference_in_changes_between_members_as_percent_of_their_mean_size": 12.1}}}, {"quantity": "the saddle point's enthalpy over the separate reactants at 298 K, in kJ/mol", "methods_and_checks": ["Single points, in Gaussian bases, on PBE0-D3(BJ) structures, with shared vibrational and spin–orbit terms. CCSD(T) is in a triple-zeta basis, with MP2's correction to quadruple zeta. A member may never have been made. The check that follows covers only the members that are marked as within it. A check on 9 measured activation energies (of β-hydride elimination from alkyls of B, Al and Ga, and of the decay of SiH4, Si2H6 and GeH4) missed its marks, as only 5 gave a saddle in PBE0. With ωB97M-V added for such saddles, 9 of the same cases give one, and ωB97M-V is off by a mean of 10 kJ/mol (6.3%), and most on Si2H6, whose saddle lies under its products. Its changes between like molecules are 83% off, and too few are clear for a verdict."], "members": [{"member": "GaH2(NMe2) (Z = H)", "ωB97M-V": 162.3, "PBE0-D3(BJ)": 158.4, "r²SCAN-D4": 146.8, "ωB97M(2)": 165.6, "CCSD(T)": 163.2}, {"member": "GaMe2(NMe2) (Z = Me)", "ωB97M-V": 165.6, "PBE0-D3(BJ)": 161.5, "r²SCAN-D4": 149.3, "ωB97M(2)": 167.9, "CCSD(T)": 165.6}, {"member": "GaCl2(NMe2) (Z = Cl)", "ωB97M-V": 184.0, "PBE0-D3(BJ)": 180.5, "r²SCAN-D4": 170.1, "ωB97M(2)": 187.0, "CCSD(T)": 184.9}, {"member": "Ga(NMe2)3 (Z = NMe2, dimethylamido)", "ωB97M-V": 189.6, "PBE0-D3(BJ)": 184.3, "r²SCAN-D4": 171.7, "ωB97M(2)": 192.1, "CCSD(T)": 190.1}], "agreement": {"margin": 4.0, "all methods": {"on_each_member's_sign": {"agree": 4, "disagree": 0}, "on_each_pair's_order": {"agree": 4, "disagree": 0, "too_close_to_tell": 2}}, "PBE0-D3(BJ) against ωB97M-V": {"on_each_member's_sign": {"agree": 4, "disagree": 0}, "on_each_pair's_order": {"agree": 4, "disagree": 0, "too_close_to_tell": 2}, "mean_difference": -4.2, "mean_absolute_difference_as_percent_of_the_mean_size": 2.4, "mean_absolute_difference_in_changes_between_members_as_percent_of_their_mean_size": 5.6}, "r²SCAN-D4 against ωB97M-V": {"on_each_member's_sign": {"agree": 4, "disagree": 0}, "on_each_pair's_order": {"agree": 4, "disagree": 0, "too_close_to_tell": 2}, "mean_difference": -15.9, "mean_absolute_difference_as_percent_of_the_mean_size": 9.1, "mean_absolute_difference_in_changes_between_members_as_percent_of_their_mean_size": 12.8}, "ωB97M(2) against ωB97M-V": {"on_each_member's_sign": {"agree": 4, "disagree": 0}, "on_each_pair's_order": {"agree": 5, "disagree": 0, "too_close_to_tell": 1}, "mean_difference": 2.77, "mean_absolute_difference_as_percent_of_the_mean_size": 1.6, "mean_absolute_difference_in_changes_between_members_as_percent_of_their_mean_size": 3.5}, "CCSD(T) against ωB97M-V": {"on_each_member's_sign": {"agree": 4, "disagree": 0}, "on_each_pair's_order": {"agree": 5, "disagree": 0, "too_close_to_tell": 1}, "mean_difference": 0.575, "mean_absolute_difference_as_percent_of_the_mean_size": 0.3, "mean_absolute_difference_in_changes_between_members_as_percent_of_their_mean_size": 3.1}}}]}